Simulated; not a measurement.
{"material": "amorphous Si₄₆N₄₀H₁₄ at 2.864 g/cm³", "nominal_atomic_percent": {"H": 14.0, "N": 40.0, "Si": 46.0}, "how_its_cells_were_made": "Learned potentials (NEPs) cooled 6 melts of about 110 atoms (starting temperature 3900 to 4000 K) at 8.5 to 35 K/ps, at the stated density. Of several coolings of each, the amorphous one of lowest energy was annealed by the learned potential PET-MAD. The amorphous ones were 6 from NEP89. VASP, in r²SCAN+rVV10 without spin, then relaxed each glass's atoms at 0 K. Springs hindered gas molecules from forming while it was hot. The density is an input. So fast a quench leaves far more dangling bonds than a real film has, and the composition may really crystallise or unmix.", "cell": "Number 2 of 6. One cell's values scatter about the glass's.", "atoms_in_the_cell": {"H": 15, "N": 45, "Si": 51}, "structure": {"method": "A learned potential's quench, last relaxed in r²SCAN+rVV10 by our DFT code.", "cubic_cell_side_angstrom": 10.64, "positions_angstrom": {"H": [[8.93, 4.19, 0.34], [9.63, 2.16, 9.5], [1.92, 7.28, 5.86], [6.71, 10.34, 2.52], [7.22, 5.92, 6.5], [0.32, 2.77, 0.34], [4.89, 0.81, 1.56], [3.88, 10.05, 6.71], [4.56, 0.16, 4.6], [3.22, 9.2, 9.78], [7.54, 0.34, 8.4], [8.1, 2.35, 8.33], [4.25, 6.04, 5.56], [0.76, 7.77, 2.69], [6.94, 9.64, 1.31]], "N": [[9.58, 8.4, 9.79], [6.86, 4.22, 9.7], [0.11, 1.36, 5.73], [6.43, 1.39, 10.1], [4.85, 8.09, 0.69], [2.54, 9.39, 1.64], [5.52, 9.63, 8.84], [8.76, 6.73, 1.09], [7.62, 8.9, 4.45], [8.12, 0.56, 6.0], [3.07, 1.92, 5.73], [2.6, 1.5, 0.46], [2.17, 5.47, 7.69], [9.41, 6.94, 3.82], [7.7, 6.46, 5.79], [0.58, 0.73, 2.09], [5.82, 5.65, 1.52], [9.33, 9.18, 2.2], [5.51, 10.46, 4.75], [0.97, 8.11, 8.07], [6.64, 2.26, 4.49], [1.07, 10.32, 10.1], [1.84, 7.19, 10.61], [7.34, 9.4, 0.38], [2.26, 4.24, 10.12], [8.88, 1.02, 3.35], [4.77, 3.26, 0.71], [7.22, 3.12, 1.82], [0.41, 5.15, 1.45], [4.2, 3.57, 7.76], [3.75, 7.64, 7.69], [10.28, 5.81, 6.59], [10.2, 9.62, 4.74], [10.39, 5.84, 9.54], [6.84, 7.25, 9.46], [8.22, 8.71, 7.3], [3.17, 2.23, 2.91], [5.7, 8.18, 6.34], [3.15, 5.53, 1.68], [5.81, 5.65, 7.55], [3.75, 0.97, 8.61], [4.41, 5.56, 9.78], [1.36, 2.02, 8.69], [5.65, 1.4, 7.09], [10.09, 0.02, 8.04]], "Si": [[9.99, 10.22, 9.88], [7.73, 3.76, 8.23], [9.69, 5.42, 0.45], [9.38, 5.61, 8.09], [9.46, 0.52, 4.91], [1.84, 5.55, 0.61], [8.33, 7.58, 8.59], [9.19, 8.63, 3.8], [5.73, 3.75, 4.62], [3.44, 6.51, 3.14], [1.61, 2.69, 10.28], [7.32, 8.11, 5.92], [5.57, 7.33, 2.28], [5.76, 4.01, 6.99], [1.0, 9.72, 7.38], [5.47, 0.73, 8.79], [1.3, 9.55, 4.99], [1.38, 2.08, 2.94], [3.29, 4.68, 8.77], [6.75, 4.68, 2.61], [2.06, 8.4, 3.03], [10.33, 2.99, 6.19], [6.4, 2.96, 0.23], [2.18, 7.15, 7.32], [9.54, 0.26, 1.89], [6.18, 9.39, 3.58], [1.12, 4.82, 6.43], [0.49, 7.44, 9.55], [3.16, 8.38, 0.36], [9.28, 3.89, 4.26], [1.7, 0.09, 0.99], [3.96, 1.94, 1.43], [6.0, 8.59, 10.14], [4.69, 9.06, 7.41], [8.05, 0.58, 0.01], [6.47, 0.99, 5.6], [4.46, 4.95, 0.77], [6.03, 5.72, 9.27], [8.05, 6.54, 2.69], [4.86, 6.75, 6.7], [2.13, 0.46, 8.85], [8.82, 8.41, 0.78], [1.67, 1.17, 5.01], [8.45, 10.38, 7.44], [9.2, 5.92, 5.2], [3.96, 1.97, 7.21], [3.53, 3.08, 4.39], [2.17, 4.98, 4.4], [10.35, 1.89, 8.22], [7.85, 2.38, 3.27], [0.53, 4.23, 2.93]]}}, "density": {"method": "It's an input.", "g_per_cm3": 2.86}, "pressure": {"method": "The static pressure at that density, in r²SCAN+rVV10 by our DFT code.", "known_error": "It was within 1.5 GPa of VASP's in 19 films. It depends on the quench, and isn't a prediction of a deposited film's stress.", "gpa": 5.0}, "thermal_conductivity": {"method": "Calculated by the harmonic theory of Allen and Feldman, in r²SCAN+rVV10 without spin, by our plane-wave PAW DFT code. That relaxed the cell's atoms again at its volume, to 0.003 eV/Å, and found its force constants by perturbation theory, at 500 eV and the k-point (¼, ¼, ¼). They were interpolated to 4×4×4 wavevectors, with the long-ranged forces of the Born charges. A mode's diffusivity sums its couplings to the others by the heat flux, and we gave that sum's delta function a Gaussian's standard deviation of 1.7 meV, which is four spacings of the lower half of the modes. The modes have Bose–Einstein statistics, and the structure is frozen at every temperature. Anharmonicity, the long free paths of sound waves, any electrons' heat and a film's interfaces are left out.", "known_error": "It failed its check, and can read far too low. For 17 films of silicon nitride, silicon and carbon at room temperature, it gave a median 0.7 of the measured value, and 0.4 to 1.0 for eight in ten. It told them apart no better than one constant does. Hydrogenated silicon came out at a third of the measured value, and a bulk diamond-like carbon at under a tenth. Three carbon films read 0.8 to 1.5 at room temperature, and 0.4 to 0.9 at 100 K.", "cautions": ["Some of these results are doubtful; see the notes after them."], "at_300_k_w_per_m_k": 1.12, "along_x_y_and_z_at_300_k_w_per_m_k": [1.07, 1.14, 1.15], "by_temperature_w_per_m_k": {"100 K": 0.473, "150 K": 0.723, "200 K": 0.902, "250 K": 1.03, "300 K": 1.12, "400 K": 1.25, "500 K": 1.32, "600 K": 1.36}, "notes_on_the_results": {"cautions": ["In this cell, halving or doubling the Gaussian changes the value at 100 K by 18%."]}}, "dielectric_response": {"method": "Perturbation theory in r²SCAN+rVV10 by our DFT code, on a shifted 2×2×2 mesh, with the ions' part from the harmonic modes at Γ. One soft mode can dominate that part in a cell.", "known_error": "These weren't checked against measurements, and defect levels in a quenched cell's gap can inflate them. In 16 cells the electronic constant was a median 7% above that of a method in VASP, and the static one 11%.", "electronic_dielectric_constant": 6.42, "static_dielectric_constant": 10.8, "mean_born_charges_e": {"H": -0.33, "N": -2.77, "Si": 2.54}}, "run_times": ["r²SCAN+rVV10 relaxation, perturbation theory with a field and Allen–Feldman sums in our DFT code (111 atoms): 856 s on 16 vCPUs (AMD EPYC)."]}